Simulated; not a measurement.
{"formula": "Ru2TiSn", "space_group": "P4/mmm", "property": "band gap", "method": {"name": "HSE06, without phonons or spin–orbit coupling, but for the values that name the coupling", "program": "dft", "known_error": "In our tests HSE06 closed several narrow gaps, of up to 0.3 eV, and an optical one of 0.75 eV. A zero can also be false where the real crystal has a lower symmetry."}, "values": {"band_gap_eV": 0.0, "band_gap_with_spin_orbit_eV": 0.0}, "structure": {"cell": {"a": 4.381, "c": 3.193}, "sites": [["Ru", "2e", 0, 0.5, 0.5], ["Ti", "1a", 0, 0, 0], ["Sn", "1c", 0.5, 0.5, 0]], "relaxed_in": "r²SCAN", "starting_structure": "a calculated one from the Open Quantum Materials Database"}, "ground_state": {"method": "r²SCAN", "program": "dft", "energy_above_hull_meV_per_atom": 88, "band_gap_eV": 0.0, "band_gap_with_spin_orbit_eV": 0.0, "magnetic_order": "none"}, "notes_on_the_results": {"notes": ["The valence and conduction bands overlap, by at least 0.08 eV.", "When HSE06 is made self-consistent with spin–orbit coupling, any gap is still under 0.05 eV.", "The remaining notes are on the crystal's structure and ground state.", "The crystal lies 88 meV per atom above another structure of this formula, one from the Materials Project in space group Fm-3m."]}, "run_times": {"this_property": ["HSE06 single point with band energies (4 atoms, 250 k-points, bands at 6 k-points): 8 s on 16 vCPUs (AMD EPYC).", "HSE06+SOC single point with band energies (4 atoms, 250 k-points, bands at 2 k-points): 44 s on 16 vCPUs (AMD EPYC).", "Together these used 14 vCPU-minutes."]}}